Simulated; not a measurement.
{"formula": "Hf3InCN", "space_group": "P-3m1", "property": "orbital make-up of the electronic states", "method": {"name": "r²SCAN, with Löwdin's projections of the states", "program": "our DFT code", "known_error": "In our tests on 61 crystals, our DFT code and VASP agreed within 0.05 eV on a centre and 1 point on a share nine times in ten, but another choice of orbitals often changes a share by 10 to 60% of itself, and typically moves a centre by 0.1 eV, or by 0.3 for an early metal's d and 0.7 for a metal's p."}, "notes": ["Our DFT code projects the states on free atoms' orbitals, made orthogonal by Löwdin's method, and our own script averages over energy, so counts and shares are approximate.", "A shell's centre is the mean energy of the middle 80% of its filled states, over all its element's atoms, and its marks are the means around their 10% and 90% points. Its count includes its share of the bonds, so a formally empty shell has one too.", "What a shell has below the lowest energy that is counted, as in the 2s bands of N, O and F, is left out, so its count can be short.", "Energies are from the Fermi level, and states are counted down to −12 eV, or −17 for In 5s. A shell may have gaps between its marks, so its centre is a mean and needn't be a level. Weight in a distant band can pull a mark far out, and the centre too.", "Densities of states are of both spins, and are converged to about 5%, except beside narrow peaks and in dips. Those at the Fermi level are averaged over about 0.1 eV, so beside a steep edge they take in its tail.", "The rest of the states lies in shells that aren't named, such as most elements' outer s, or in no orbital, as between the atoms. Most metals' empty p shells aren't projected on, so their neighbours' counts and shares take in part of that weight.", "These states are calculated without spin–orbit coupling, which would split Hf 5d and In 5p."], "structure": {"cell": {"a": 3.276, "c": 19.932}, "sites": [["Hf", "1a", 0, 0, 0], ["Hf", "1b", 0, 0, 0.5], ["Hf", "2d", "1/3", "2/3", 0.126], ["Hf", "2d", "1/3", "2/3", 0.3724], ["In", "2c", 0, 0, 0.2476], ["C", "2d", "1/3", "2/3", 0.5697], ["N", "2d", "1/3", "2/3", 0.9361]], "relaxed_in": "r²SCAN", "starting_structure": "a calculated one from the Open Quantum Materials Database"}, "values": {"filled_shells": {"Hf 5d": {"electrons_per_atom": 2.7, "centre_eV": -3.29, "lower_mark_eV": -7.5, "upper_mark_eV": -0.5}, "In 5s": {"electrons_per_atom": 1.1, "centre_eV": -5.71, "lower_mark_eV": -8.5, "upper_mark_eV": -2.4}, "In 5p": {"electrons_per_atom": 2.2, "centre_eV": -2.86, "lower_mark_eV": -6.9, "upper_mark_eV": -1.0}, "C 2p": {"electrons_per_atom": 3.3, "centre_eV": -3.5, "lower_mark_eV": -5.3, "upper_mark_eV": -2.2}, "N 2p": {"electrons_per_atom": 4.1, "centre_eV": -5.77, "lower_mark_eV": -7.3, "upper_mark_eV": -4.2}}, "states_at_the_fermi_level_per_eV_per_atom": 0.3, "mean_states_per_eV_per_atom_in_ranges_from_the_fermi_level": {"−1.5 to 0 eV": 0.32, "−0.3 to 0 eV": 0.41, "0 to 0.3 eV": 0.3, "0 to 1.5 eV": 0.33}, "shares_at_the_fermi_level_percent": {"Hf 5d": 79, "In 5p": 7, "N 2p": 7, "C 2p": 2, "In 5s": 1, "the rest": 4}, "states_at_the_fermi_level_per_eV_per_atom_of_its_element": {"Hf 5d": 0.47, "In 5s": 0.02, "In 5p": 0.13, "C 2p": 0.033, "N 2p": 0.12}}, "ground_state": {"method": "r²SCAN", "program": "our DFT code", "energy_above_hull_meV_per_atom": 44, "magnetic_order": "none"}, "notes_on_the_results": {"notes": ["Within 1.5 eV of the Fermi level the density of states, per eV and atom and averaged over about 0.1 eV, is highest (0.63) at the lower end of that range. Within 1.5 eV of the Fermi level it is lowest (0.20) at +0.55 eV."]}, "run_times": {"this_property": ["Our DFT code, r²SCAN single point with density of states (12 atoms, 432 k-points, 2,116-point k-mesh for the density of states): 59 s on 16 vCPUs (Intel Xeon)."]}}